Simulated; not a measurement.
{"formula": "SrCaFe(PO4)2", "space_group": "P-1", "property": "lattice thermal conductivity", "of": {"temperature_K": 300}, "method": {"name": "the phonons' Boltzmann equation with three-phonon, four-phonon and isotope scattering but none by spins, and wave-like tunnelling between branches, on forces from r²SCAN+U", "program": "The DFT code, phono3py 4.13 and FourPhonon 1.3, with our own scripts for the force constants", "known_error": "In our test of r²SCAN near 300 K on 44 crystals that are bonded in three dimensions, it lay typically 13% above single crystals' measured values and 50% above polycrystals', and one in ten was off by a factor of 2. None of those was a metal or a magnet, or held hydrogen."}, "notes": ["Sr and Ca are ordered here on sites with like surroundings, over which a real sample may mix them at random. The conductivity is the ordered model's. Scattering by disorder is left out, so the disordered alloy's may be several times lower, above all where it mixes unlike masses.", "The conductivity is a mean over directions, for the perfect lattice as it is at 0 K, whether or not that survives to this temperature.", "The force constants were fitted to the forces in 70 randomly displaced supercells, with Born charges found by perturbation theory with PBEsol+U, on the crystal as relaxed in that, with a U of 3.5 eV on Fe.", "The forces are those of the antiferromagnetic state that was calculated, at 0 K. Heat that the spins carry is left out, and so is their scattering of phonons. That scattering would lower the lattice's part, above all where the spins are disordered. In our test at 300 K, MnF₂, MnO and MnTe, and NiO and Fe₂O₃ with a U, came out at 0.7 to 1.4 times their measured conductivities, but Cr₂O₃ at 3.4 times.", "The strongest bonds set the cubic forces' share, which says little of a loosely held atom.", "The carriers' medians are weighted by the heat that each mode carries, and that of the free path needn't be the product of the other two. These medians follow whichever modes still carry the heat, so more scattering can raise them.", "Branches are counted from the lowest at each wavevector.", "The phonons' mesh has 245 wavevectors, and a listed mode's share of the heat is that of all its equivalent wavevectors together. The modes nearest Γ also stand for the longer waves that the mesh misses, so their shares, and those of the lowest frequencies, depend on the mesh.", "Tunnelling between branches is in the conductivity, and is left out of the shares of the heat and of the medians.", "The heat capacity and the diffusivity too are the vibrations' alone.", "Wavevectors q are in the reciprocal axes of the conventional cell.", "The remaining notes are on the crystal's structure and ground state.", "In our tests on oxides, the gap in r²SCAN with a U missed measured ones by 0.5 eV on average, and was about as often too wide as too narrow.", "r²SCAN+U can choose the wrong magnetic order, or give one to a crystal that really has none."], "caution": "Some of these results are doubtful; see the notes after them.", "structure": {"cell": {"a": 5.628, "b": 6.863, "c": 9.485, "alpha": 109.29, "beta": 101.3, "gamma": 98.47}, "sites": [["Sr", "2i", 0.2336, 0.1928, 0.438], ["Ca", "2i", 0.4858, 0.5826, 0.8378], ["Fe", "2i", 0.1296, 0.8405, 0.0582], ["P", "2i", 0.1164, 0.5843, 0.2813], ["P", "2i", 0.3398, 0.0362, 0.797], ["O", "2i", 0.079, 0.4166, 0.1155], ["O", "2i", 0.1104, 0.4573, 0.658], ["O", "2i", 0.128, 0.963, 0.865], ["O", "2i", 0.1589, 0.8035, 0.2702], ["O", "2i", 0.2384, 0.001, 0.628], ["O", "2i", 0.353, 0.5547, 0.3785], ["O", "2i", 0.4534, 0.0906, 0.1864], ["O", "2i", 0.4706, 0.271, 0.8999]], "relaxed_in": "r²SCAN+U (U = 2.5 eV on Fe)", "starting_structure": "a calculated one from the Materials Project"}, "values": {"conductivity_W_per_m_K": 2.1, "conductivity_by_axis_W_per_m_K": {"a": 2.1, "b": 2.0, "c": 1.9}, "principal_conductivities_W_per_m_K": [1.9, 1.9, 2.4], "isotopically_pure_conductivity_W_per_m_K": 2.1, "conductivity_in_100_nm_grains_W_per_m_K": 1.7, "conductivity_by_axis_within_one_100_nm_grain_W_per_m_K": {"a": 1.7, "b": 1.7, "c": 1.6}, "frequency_below_which_heat_is_carried_in_100_nm_grains_cm-1": {"50%": 59, "90%": 183}, "percent_of_heat_by_the_lowest_three_branches_in_100_nm_grains": 65, "lattice_thermal_diffusivity_mm2_per_s": 0.92, "isochoric_heat_capacity_MJ_per_m3_K": 2.26, "heat_carriers": {"median_free_path_nm": 17, "median_speed_km_per_s": 2.9, "median_lifetime_ps": 5.7, "percent_of_heat_capacity_that_carries_half_the_heat": 0.62}, "frequency_below_which_heat_is_carried_cm-1": {"50%": 53, "90%": 167}, "percent_of_heat_by_frequency_cm-1": {"0 to 25": 6, "25 to 50": 36, "50 to 75": 27, "75 to 100": 10, "100 to 125": 5, "125 to 150": 3, "150 to 175": 3, "175 to 200": 2, "200 to 225": 1, "225 to 250": 1, "over 250": 5}, "percent_of_heat_by_branch": {"1": 25, "2": 29, "3": 18, "4": 4, "5": 2, "6": 3, "7 to 78": 19}, "modes_that_carry_the_most_heat": [{"branch": 2, "at": "q = (1/7, 0, 0)", "equivalent_wavevectors": 2, "frequency_cm-1": 26, "speed_km_per_s": 3.1, "lifetime_ps": 37, "percent_of_heat": 4.3}, {"branch": 3, "at": "q = (0, 0, 1/5)", "equivalent_wavevectors": 2, "frequency_cm-1": 47, "speed_km_per_s": 5.9, "lifetime_ps": 8.7, "percent_of_heat": 3.1}, {"branch": 3, "at": "q = (0, 1/7, 0)", "equivalent_wavevectors": 2, "frequency_cm-1": 46, "speed_km_per_s": 5.7, "lifetime_ps": 8.7, "percent_of_heat": 2.8}, {"branch": 3, "at": "q = (1/7, 0, 0)", "equivalent_wavevectors": 2, "frequency_cm-1": 54, "speed_km_per_s": 5.8, "lifetime_ps": 6.2, "percent_of_heat": 2.5}, {"branch": 1, "at": "q = (0, 1/7, 0)", "equivalent_wavevectors": 2, "frequency_cm-1": 22, "speed_km_per_s": 3.0, "lifetime_ps": 27, "percent_of_heat": 2.5}, {"branch": 1, "at": "q = (0, 1/7, −1/5)", "equivalent_wavevectors": 2, "frequency_cm-1": 22, "speed_km_per_s": 2.5, "lifetime_ps": 37, "percent_of_heat": 2.4}, {"branch": 2, "at": "q = (0, 0, 1/5)", "equivalent_wavevectors": 2, "frequency_cm-1": 26, "speed_km_per_s": 3.4, "lifetime_ps": 20, "percent_of_heat": 2.3}, {"branch": 2, "at": "q = (1/7, 0, −1/5)", "equivalent_wavevectors": 2, "frequency_cm-1": 33, "speed_km_per_s": 3.4, "lifetime_ps": 16, "percent_of_heat": 2.0}], "heat_capacity_weighted_anharmonic_linewidth_percent_of_frequency": 2.9, "cubic_forces_at_classical_thermal_displacements_percent_of_harmonic": 14, "four_phonon_percent_of_heat_carrying_phonons_scattering": 10, "tunnelling_percent_of_conductivity": 19}, "ground_state": {"method": "r²SCAN+U", "program": "dft", "energy_above_hull_meV_per_atom": 15, "magnetic_order": "antiferromagnetic"}, "notes_on_the_results": {"notes": ["Those differ slightly, which adds to the error of any difference between the runs, and can by itself fail a check.", "The direction of the lowest principal value lies 31° from b.", "The conductivity would be 9% higher without four-phonon scattering, and unchanged in the relaxation-time approximation.", "Our own correction for the longest sound waves, which phono3py's mesh samples poorly, gives 15% of the conductivity.", "The grains' walls are taken to scatter every phonon. The conductivity in grains includes 0.40 W/(m K) of tunnelling, which was calculated again with the walls' scattering added to the modes' widths. The values by axis within one grain include tunnelling.", "Tunnelling isn't calculated again for the mean values without four-phonon scattering and with one isotope of each element, but is held at 0.40 W/(m K).", "By the fitted force constants, the lowest optical mode at Γ is 67 cm⁻¹, moving the atoms mostly along a, with 52% of its kinetic energy on Sr and 27% on O; and the lowest mode of the waves that double the cell, at q = (0, 1/2, 1/2), is 44 cm⁻¹, moving the atoms mostly along a, with 42% of its kinetic energy on Sr, 27% on O, 12% on P and 10% on Ca. A mode can be low because its atoms are heavy, so these shares needn't show which atom is held most loosely.", "A separate calculation of its harmonic spectrum, by frozen waves, found no imaginary mode at its own wavevectors.", "The remaining notes are on the crystal's structure and ground state.", "The lowest calculated mixture of competing phases rests on the fitted energy of Fe, with which that metal's compounds are usually off by 0.1 eV for each of its atoms, and seldom by over 0.3. Alloys and other metal-rich compounds of Fe are left out in r²SCAN+U, and one of them might lower the mixture."]}, "run_times": {"this_property": ["Drawing of randomly displaced supercells: 13 s on 4 vCPUs (AMD EPYC).", "r²SCAN+U single point, 73 runs (spin-polarised): from 36 s (208 atoms, 1 k-point) to 10 min (260 atoms, 2 k-points) on 16 vCPUs, summing to 3.1 h.", "r²SCAN+U single point, with its SCF unconverged (260 atoms, 2 k-points, spin-polarised): 2.3 h on 16 vCPUs (Intel Xeon).", "r²SCAN+U single point (260 atoms, 2 k-points, spin-polarised): 3.6 h on 32 vCPUs (Intel Xeon).", "PBEsol+U single point, 3 runs (52 atoms, spin-polarised): from 9 s (18 k-points) to 58 s (64 k-points) on 16 vCPUs, summing to 95 s.", "PBEsol+U search for the lowest filling of the orbitals (52 atoms, 8 k-points, spin-polarised, light settings): 71 s on 16 vCPUs (Intel Xeon).", "PBEsol+U relaxation (52 atoms, 18 k-points, spin-polarised, 5 steps): 45 s on 16 vCPUs (Intel Xeon).", "PBEsol+U single point with band energies, 2 runs (52 atoms, 64 k-points, spin-polarised): 36 s (bands at 8 k-points) and 1.7 min (bands at 68 k-points) on 16 vCPUs.", "PBEsol+U DFPT permittivity and Born charges with their ground state (52 atoms, 18 k-points, further k-points of its own for the field's response, spin-polarised): 4.8 min on 16 vCPUs (AMD EPYC).", "phono3py and FourPhonon, phonon Boltzmann transport with three-phonon scattering and randomly sampled four-phonon processes, after a fit of force constants to given forces (26 atoms, 245 three-phonon q-points): 26 min on 16 vCPUs (AMD EPYC).", "Together these used 212 vCPU-hours."]}}